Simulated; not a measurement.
{"formula": "Ca3Ga2As4", "space_group": "Pnnm", "property": "spin–orbit splittings at the band edges", "method": {"name": "r²SCAN with spin–orbit coupling", "program": "dft", "known_error": "In our tests on 11 semiconductors with no atom heavier than tellurium, r²SCAN's split-off energies were typically 5% under the measured ones (in Carrier and Wei, arXiv:cond-mat/0403409), while its gaps are usually too narrow, and its spin splittings have had only one test against measurement (Sakano et al., arXiv:1205.3005)."}, "notes": ["The bands, and so the gap, were made self-consistent with spin–orbit coupling, with no atom moved.", "The crystal has an inversion, which with time reversal keeps every level twofold, so no band's spins are split."], "caution": "The crystal's structure or ground state is in some doubt; see the notes after the results.", "values": {"r²SCAN_gap_without_the_coupling_eV": 0.59, "r²SCAN_gap_with_the_coupling_eV": 0.52, "valence_top_at": "Γ", "conduction_bottom_at": "Γ", "valence_split_off_energy_eV": 0.27, "valence_spin_splitting_meV": 0, "valence_spin_splitting_coefficient_α_eV_Å": 0, "conduction_spin_splitting_meV": 0, "conduction_spin_splitting_coefficient_α_eV_Å": 0}, "structure": {"cell": {"a": 6.591, "b": 15.734, "c": 4.156}, "sites": [["Ca", "2a", 0, 0, 0], ["Ca", "4g", 0.2853, 0.1966, 0], ["Ga", "4g", 0.1329, 0.4142, 0], ["As", "4g", 0.2432, 0.8343, 0], ["As", "4g", 0.2379, 0.5665, 0]], "relaxed_in": "r²SCAN", "starting_structure": "a calculated one from the Alexandria database"}, "ground_state": {"method": "r²SCAN", "program": "dft", "energy_above_hull_meV_per_atom": 0, "magnetic_order": "none"}, "notes_on_the_results": {"notes": ["Without the coupling, the valence edge at Γ has three levels within 262 meV. With it, the second pair of levels there lies 127 meV lower than the first, and the third 407 meV lower. That fits one threefold level which the crystal field has split, with a split-off energy of 269 meV, though the levels' orbitals weren't examined.", "Without the coupling, the conduction edge isn't a threefold level that lies clear of the other bands, so it gets no split-off energy.", "The remaining notes are on the crystal's structure and ground state.", "Learned potentials relaxed some other structures of this formula and put them higher, and DFT didn't calculate them, so one may still be lower.", "At its size, the gap in r²SCAN is typically 20 to 40% too narrow, by our tests, and can be under half the real one."]}, "run_times": {"this_property": ["r²SCAN+SOC single point with band energies (18 atoms, 32 k-points, with a search for the band edges over many further k-points): 33 s on 16 vCPUs (AMD EPYC)."]}}